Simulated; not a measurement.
{"formula": "Rb2KRuF6", "space_group": "C2/m", "property": "effective masses", "method": {"name": "r²SCAN without spin–orbit coupling or phonons, as the bare bands' conductivity masses, averaged over each edge's carriers at 300 K", "program": "The DFT code and BoltzTraP2 26.3.1"}, "notes": ["A carrier's mass is the harmonic mean over directions.", "The distance to the next band is the least at one k-point, among the states within 0.1 eV of the edge.", "A density-of-states mass is that of one band with both spins which would hold as many carriers.", "The moments are held in their order, which a real crystal may have lost at 300 K. Another order, even of nearly the same energy, can halve or double a heavy mass.", "Values are capped at 50 mₑ. A heavier mass is only rough, and the interpolation's noise can make it far too light.", "Coordinates of k are in the reciprocal axes of the conventional cell.", "The remaining notes are on the crystal's structure and ground state.", "r²SCAN can choose the wrong magnetic order, or give one to a crystal that really has none."], "caution": "Some of these results are doubtful; see the notes after them.", "structure": {"cell": {"a": 10.9, "b": 6.17, "c": 6.421, "beta": 124.5}, "sites": [["Rb", "4i", 0.2452, 0, 0.7443], ["K", "2a", 0, 0, 0], ["Ru", "2d", 0, 0.5, 0.5], ["F", "4i", 0.2779, 0, 0.2156], ["F", "8j", 0.0343, 0.274, 0.319]], "relaxed_in": "r²SCAN", "starting_structure": "a calculated one from the Materials Project"}, "values": {"electron_mass_mₑ": 20, "electron_masses_by_direction_mₑ": {"along b": 9.9, "along c": 19, "normal to the bc plane": "over 50"}, "electron_density_of_states_mass_mₑ": 10, "effective_density_of_conduction_states_at_300_K_per_cm3": 8.1e+20, "conduction_bottom_at": "zone-boundary point k = (1, 0, 0)", "distance_to_the_next_conduction_band_of_its_spin_eV": 1.71, "distance_to_the_conduction_bottom_of_the_other_spin_eV": 1.63, "hole_mass_mₑ": 49, "hole_masses_by_direction_mₑ": {"at 13° from the normal to the bc plane": 34, "along b": "over 50", "at 13° from c": "over 50"}, "hole_density_of_states_mass_mₑ": 25, "effective_density_of_valence_states_at_300_K_per_cm3": 3.1e+21, "valence_top_at": "zone-boundary point k = (0.5, 0.5, −0.5)", "distance_to_the_next_valence_band_of_its_spin_eV": 0.0, "distance_to_the_valence_top_of_the_other_spin_eV": 0.38}, "ground_state": {"method": "r²SCAN", "program": "dft", "energy_above_hull_meV_per_atom": 1, "magnetic_order": "ferromagnetic", "kind_of_order_is_decided_in_this_method": false}, "notes_on_the_results": {"notes": ["Electrons, whose edge lies at the zone-boundary point k = (1, 0, 0): 9.93 mₑ along b, 19.3 along c and 800 normal to the bc plane, with a harmonic mean of 19.5. Their density-of-states mass, that of one band with both spins which would hold as many carriers as all their valleys do, is 10.2 mₑ. At the edge's own wavevector, the next band of its spin lies 1.92 eV higher. Among the states within 0.1 eV of the edge, that vertical distance falls to about 1.71 eV. The other spin's edge lies about 1.63 eV higher.", "The valence band comes within 0.02 eV of its top at the zone-boundary point k = (1, 0, 0) too.", "Holes, whose edge lies at the zone-boundary point k = (0.5, 0.5, −0.5): 33.9 mₑ at 13° from the normal to the bc plane, 56 along b and 71 at 13° from c, with a harmonic mean of 48.8. Their band comes within 0.02 eV of that edge at the zone-boundary point k = (1, 0, 0), where the gap counts as direct. Their density-of-states mass, that of one band with both spins which would hold as many carriers as all their valleys do, is 24.8 mₑ. At the edge's own wavevector, the next band of its spin lies 0.12 eV lower. Among the states within 0.1 eV of the edge, that vertical distance falls to zero. The other spin's edge lies about 0.38 eV lower.", "The gap of these bands, 0.81 eV, is well under HSE06's, 2.67, so their edges may be other states than the real ones, or have other shapes.", "The remaining notes are on the crystal's structure and ground state.", "The crystal's relaxation began in space group Fm-3m with 10 atoms in the primitive cell, and didn't keep that symmetry.", "The magnetic order is undecided, since the lowest states are too close to rank with confidence.", "Without a U, the gap in r²SCAN of a compound with moments on an open d shell can be several times too narrow.", "The ground state leaves out spin–orbit coupling, which is strong on Ru, and can change or remove the moments, and with them the order and any gap."], "on_the_method": {"known_error": "We have no test on magnets or on bands as narrow as its electrons' and holes', whose masses depend strongly on the functional, and whose real carriers often hop as small polarons."}}, "run_times": {"this_property": ["r²SCAN single point with band energies, 5 runs (10 atoms, 6×6×6 k-mesh, spin-polarised): from 13 s (bands at 1 k-point) to 33 s (bands at 141 k-points) on 16 vCPUs, summing to 1.7 min.", "BoltzTraP2, band interpolation and Boltzmann transport (10 atoms, 5 bands, 197 irreducible k-points): 4 s on 4 vCPUs (AMD EPYC).", "Together these used 28 vCPU-minutes."]}}